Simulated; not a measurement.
{"material": "amorphous TiO₂ on Ga₂AsSb", "family": "amorphous insulators on silicon, germanium and other cubic channels", "design": {"channel": "Ga2AsSb", "host": "Ti", "guest": null, "share": 0.4, "nitrogen": 0}, "what": "one periodic stack of amorphous TiO₂ and Ga₂AsSb(001), with two interfaces", "formula": "Ga48Ti48As20O108Sb20", "method": "A stack is periodic, with two abrupt interfaces on Ga₂AsSb(001), and has no native oxide, interlayer, hydrogen or fixed charge. Both of the channel's faces end in Ga. The insulator has just enough extra anions to take the electrons of the faces' cut bonds. The channel is an unstrained, ordered cell of eight atoms, and not a random alloy. The insulator was melted and quenched between the faces by the learned potential PET-MAD, with every mass set to 25 u, under restraints that keep the channel whole, its back bonds free of anions, the anions apart and the film unpolarised. Then r²SCAN relaxed it for up to about eight steps at one k-point, with the channel's inner planes held, and lined up the two sides by the potentials at their atoms. The insulator's edges are medians over 6 cells of the glass alone, which PET-MAD quenched and r²SCAN relaxed. They are from PBE0 with 1/ε∞ of exact exchange, in one snapshot of PET-MAD's zero-point and 300 K vibrations. The channel's edges are HSE06's at r²SCAN's lattice, with the valence edge raised as spin–orbit coupling raises r²SCAN's. The code is our DFT code, but for the channel's lattice and spin–orbit shift and the glass's ε∞, which are VASP's.", "check_against_measurements": {"summary": "This method failed its check, against internal photoemission from one group on 12 channels and photoemission from seven groups on silicon. Between channels, a change in the insulator's conduction edge over the channel's valence edge was 0.68 eV off (root mean square), where 0.5 was allowed and predicting no change gives 0.70. A change of insulator was 0.69 eV off for electrons, against 0.64, and 0.87 for holes, against 0.92. Without silica, both were about twice as far off as predicting no change. Against internal photoemission, the conduction edges of insulators other than silica lay 0.5 eV too low on silicon, on average, and 0.5 eV too high on germanium. Barriers for holes were 0.7 eV too high on average, and Al₂O₃'s and HfO₂'s on silicon 0.9 to 2.3 eV too high. Nine of the alloy channels weren't compared, SiGe among them. The channel's gap, which the barrier for electrons subtracts, is unchecked, as are the density, the permittivity and the bonds.", "properties": {}}, "caveats": ["The potential feels no long-range field, and it sets where the ions near the interface end up, and so the interface's dipole. Melting eight pairs again in r²SCAN moved their mean barriers by up to 0.7 eV, and the standard errors leave that out.", "A stack has a gap if r²SCAN gives it over 0.3 eV at its one k-point. The others are averaged in, and the mean is unsound if they are the majority.", "By our own rule, a cell is partly crystallised if its cations' strongest Bragg peak is over half a perfect crystal's. Glassy ones have 0.15 to 0.4 of it, and some lie between.", "The hybrid's gaps of these glasses can miss those of real films by about 2 eV either way. Silica's is 9.9 eV against a measured 8.9 (Afanas'ev and Stesmans, 2000)."], "this_stack": {"electron_barrier_ev": 1.211, "hole_barrier_ev": 3.044, "r2scan_gap_at_one_k_point_ev": 1.181}, "mean_of_all_stacks": {"electron_barrier_ev": 0.909, "hole_barrier_ev": 3.347, "percent_with_a_gap": 100.0}, "partly_crystallised": false, "strongest_bragg_peak_of_the_cations": 0.171, "mean_atom_of_the_channel_faces": {"bonds_to_insulator_anions": 2.0, "bonds_to_insulator_cations": 0.125, "bonds_along_the_face": 0.0, "share_with_under_four_bonds": 0.0}, "largest_force_left_ev_angstrom": 0.061, "quench_ps": 13.8, "structure_from_learned_potential": {"lattice_angstrom": [[11.814, 0.0, 0.0], [0.0, 11.814, 0.0], [0.0, 0.0, 31.853]], "sites_fractional": [["Ga", 0.9977, 0.9856, 0.4609], ["Ga", 0.2678, 0.2758, 0.4549], ["Ga", 0.0066, 0.4491, 0.4643], ["Ga", 0.2684, 0.7703, 0.4687], ["Ga", 0.4851, 0.9625, 0.4598], ["Ga", 0.7769, 0.2741, 0.4618], ["Ga", 0.4883, 0.4587, 0.4602], ["Ga", 0.7746, 0.7827, 0.4683], ["As", 0.1351, 0.3784, 0.4108], ["Sb", 0.3843, 0.1212, 0.4158], ["As", 0.1337, 0.8728, 0.4194], ["Sb", 0.381, 0.625, 0.4211], ["As", 0.6326, 0.3701, 0.416], ["Sb", 0.8858, 0.1293, 0.415], ["As", 0.6335, 0.8697, 0.4178], ["Sb", 0.8873, 0.6222, 0.426], ["Ga", 0.0146, 0.251, 0.3684], ["Ga", 0.2414, 0.0022, 0.3716], ["Ga", 0.0105, 0.7472, 0.3739], ["Ga", 0.2479, 0.5132, 0.3699], ["Ga", 0.5154, 0.2486, 0.3702], ["Ga", 0.7427, 0.0043, 0.3717], ["Ga", 0.5122, 0.7473, 0.3719], ["Ga", 0.7472, 0.5078, 0.3737], ["As", 0.125, 0.125, 0.3245], ["Sb", 0.375, 0.375, 0.3245], ["As", 0.125, 0.625, 0.3245], ["Sb", 0.375, 0.875, 0.3245], ["As", 0.625, 0.125, 0.3245], ["Sb", 0.875, 0.375, 0.3245], ["As", 0.625, 0.625, 0.3245], ["Sb", 0.875, 0.875, 0.3245], ["Ga", 0.0087, 0.0, 0.2782], ["Ga", 0.2413, 0.25, 0.2782], ["Ga", 0.0087, 0.5, 0.2782], ["Ga", 0.2413, 0.75, 0.2782], ["Ga", 0.5087, 0.0, 0.2782], ["Ga", 0.7413, 0.25, 0.2782], ["Ga", 0.5087, 0.5, 0.2782], ["Ga", 0.7413, 0.75, 0.2782], ["As", 0.125, 0.375, 0.2318], ["Sb", 0.375, 0.125, 0.2318], ["As", 0.125, 0.875, 0.2318], ["Sb", 0.375, 0.625, 0.2318], ["As", 0.625, 0.375, 0.2318], ["Sb", 0.875, 0.125, 0.2318], ["As", 0.625, 0.875, 0.2318], ["Sb", 0.875, 0.625, 0.2318], ["Ga", 0.0087, 0.25, 0.1854], ["Ga", 0.2413, 0.0, 0.1854], ["Ga", 0.0087, 0.75, 0.1854], ["Ga", 0.2413, 0.5, 0.1854], ["Ga", 0.5087, 0.25, 0.1854], ["Ga", 0.7413, 0.0, 0.1854], ["Ga", 0.5087, 0.75, 0.1854], ["Ga", 0.7413, 0.5, 0.1854], ["As", 0.125, 0.125, 0.1391], ["Sb", 0.375, 0.375, 0.1391], ["As", 0.125, 0.625, 0.1391], ["Sb", 0.375, 0.875, 0.1391], ["As", 0.625, 0.125, 0.1391], ["Sb", 0.875, 0.375, 0.1391], ["As", 0.625, 0.625, 0.1391], ["Sb", 0.875, 0.875, 0.1391], ["Ga", 0.0061, 0.0049, 0.0922], ["Ga", 0.2361, 0.2504, 0.0918], ["Ga", 0.0098, 0.5046, 0.0895], ["Ga", 0.2403, 0.741, 0.0919], ["Ga", 0.5061, 0.0072, 0.0936], ["Ga", 0.741, 0.2458, 0.0924], ["Ga", 0.5085, 0.5034, 0.0916], ["Ga", 0.7393, 0.7468, 0.0921], ["As", 0.1311, 0.3782, 0.0433], ["Sb", 0.3675, 0.1223, 0.0455], ["As", 0.1111, 0.8635, 0.0494], ["Sb", 0.3699, 0.6148, 0.0421], ["As", 0.6222, 0.3699, 0.0471], ["Sb", 0.873, 0.1273, 0.0431], ["As", 0.6153, 0.8762, 0.0498], ["Sb", 0.8685, 0.6257, 0.0417], ["Ga", 0.9962, 0.2743, 0.9983], ["Ga", 0.2597, 0.9516, 0.0094], ["Ga", 0.9661, 0.7872, 0.9966], ["Ga", 0.2754, 0.4618, 0.9893], ["Ga", 0.4788, 0.2754, 0.0015], ["Ga", 0.7486, 0.9731, 0.0039], ["Ga", 0.482, 0.7733, 0.0029], ["Ga", 0.7622, 0.463, 0.0004], ["O", 0.6715, 0.9747, 0.6594], ["O", 0.6686, 0.6921, 0.7871], ["O", 0.9809, 0.9983, 0.5941], ["O", 0.9604, 0.5228, 0.9106], ["O", 0.9164, 0.0877, 0.8054], ["Ti", 0.3562, 0.2353, 0.6373], ["O", 0.6474, 0.1461, 0.5906], ["O", 0.7805, 0.0812, 0.8813], ["O", 0.7206, 0.7433, 0.5199], ["O", 0.7144, 0.2125, 0.8077], ["O", 0.6768, 0.3557, 0.6423], ["O", 0.2977, 0.8337, 0.5707], ["O", 0.2584, 0.5454, 0.8615], ["O", 0.1755, 0.8543, 0.8125], ["O", 0.0584, 0.4679, 0.8325], ["O", 0.2741, 0.0502, 0.5437], ["Ti", 0.1503, 0.3892, 0.5704], ["O", 0.084, 0.6784, 0.8719], ["O", 0.8579, 0.5695, 0.5403], ["O", 0.509, 0.547, 0.6536], ["O", 0.8553, 0.6279, 0.6194], ["O", 0.373, 0.367, 0.4836], ["Ti", 0.111, 0.0799, 0.925], ["O", 0.7015, 0.0139, 0.9498], ["Ti", 0.32, 0.9038, 0.9192], ["O", 0.5212, 0.7584, 0.6605], ["O", 0.7937, 0.6715, 0.9296], ["O", 0.0998, 0.1517, 0.8684], ["O", 0.4115, 0.2048, 0.5866], ["Ti", 0.8348, 0.3825, 0.9176], ["O", 0.4673, 0.9077, 0.9066], ["O", 0.5559, 0.1915, 0.8781], ["O", 0.1597, 0.1798, 0.4781], ["O", 0.2347, 0.5117, 0.5785], ["O", 0.0084, 0.4471, 0.5969], ["Ti", 0.6221, 0.1281, 0.5322], ["Ti", 0.5262, 0.5589, 0.5557], ["O", 0.0709, 0.2173, 0.5769], ["O", 0.6137, 0.3079, 0.7249], ["O", 0.1007, 0.7001, 0.5974], ["O", 0.25, 0.0181, 0.8875], ["O", 0.5234, 0.019, 0.5117], ["Ti", 0.2539, 0.1436, 0.8498], ["Ti", 0.763, 0.7588, 0.836], ["Ti", 0.0449, 0.847, 0.612], ["O", 0.6473, 0.7447, 0.875], ["O", 0.8771, 0.8979, 0.4848], ["Ti", 0.9601, 0.7403, 0.7073], ["O", 0.53, 0.2009, 0.9542], ["O", 0.5885, 0.8723, 0.7423], ["O", 0.2038, 0.6959, 0.513], ["O", 0.4677, 0.6422, 0.7376], ["O", 0.7831, 0.482, 0.7798], ["O", 0.7265, 0.7406, 0.6922], ["O", 0.2472, 0.346, 0.6259], ["O", 0.8667, 0.1903, 0.6341], ["O", 0.8784, 0.3744, 0.4865], ["O", 0.8869, 0.3774, 0.9773], ["O", 0.3644, 0.8588, 0.9791], ["Ti", 0.7041, 0.8917, 0.7058], ["Ti", 0.3983, 0.6723, 0.6768], ["O", 0.3285, 0.6414, 0.6264], ["O", 0.8638, 0.8892, 0.7255], ["Ti", 0.2011, 0.0187, 0.6763], ["O", 0.2808, 0.716, 0.7126], ["O", 0.3253, 0.1051, 0.6648], ["O", 0.2102, 0.961, 0.7279], ["O", 0.4453, 0.4344, 0.5787], ["O", 0.8559, 0.8359, 0.8817], ["Ti", 0.2156, 0.823, 0.7561], ["Ti", 0.3842, 0.9399, 0.5478], ["O", 0.382, 0.8555, 0.765], ["Ti", 0.0024, 0.1362, 0.6197], ["O", 0.4699, 0.4123, 0.8741], ["O", 0.5676, 0.5073, 0.5061], ["O", 0.3346, 0.0643, 0.8116], ["O", 0.0628, 0.4317, 0.5203], ["O", 0.5369, 0.2532, 0.5213], ["O", 0.8572, 0.8878, 0.9757], ["O", 0.648, 0.6023, 0.5897], ["O", 0.6952, 0.4872, 0.948], ["Ti", 0.9988, 0.5939, 0.6249], ["O", 0.737, 0.0609, 0.7405], ["Ti", 0.8452, 0.9842, 0.7707], ["Ti", 0.6385, 0.6641, 0.6497], ["Ti", 0.9301, 0.6833, 0.9044], ["O", 0.8636, 0.6432, 0.84], ["O", 0.1967, 0.2908, 0.8212], ["Ti", 0.6555, 0.1465, 0.9185], ["O", 0.7802, 0.8898, 0.806], ["O", 0.1272, 0.3704, 0.9007], ["O", 0.6978, 0.7942, 0.6086], ["Ti", 0.8381, 0.9576, 0.916], ["Ti", 0.3477, 0.4795, 0.6331], ["O", 0.0155, 0.7389, 0.9459], ["O", 0.4456, 0.343, 0.6605], ["O", 0.9792, 0.0083, 0.9204], ["O", 0.3763, 0.8742, 0.4897], ["Ti", 0.645, 0.6294, 0.927], ["O", 0.3866, 0.3659, 0.967], ["Ti", 0.8753, 0.4767, 0.8246], ["O", 0.5031, 0.9425, 0.5872], ["O", 0.9237, 0.316, 0.818], ["O", 0.9605, 0.8183, 0.6541], ["O", 0.5859, 0.7079, 0.9679], ["Ti", 0.7433, 0.6019, 0.7459], ["O", 0.0716, 0.7881, 0.7375], ["O", 0.0846, 0.12, 0.6668], ["Ti", 0.4475, 0.982, 0.7888], ["O", 0.3098, 0.782, 0.8828], ["O", 0.2462, 0.2878, 0.5414], ["O", 0.9197, 0.2725, 0.8912], ["Ti", 0.1218, 0.5244, 0.9018], ["Ti", 0.7795, 0.6932, 0.5688], ["O", 0.7325, 0.2697, 0.9298], ["O", 0.2275, 0.6638, 0.7877], ["Ti", 0.5881, 0.4085, 0.6818], ["Ti", 0.8927, 0.9455, 0.5435], ["Ti", 0.4908, 0.7832, 0.8702], ["O", 0.8006, 0.3358, 0.5662], ["O", 0.6791, 0.5373, 0.6966], ["Ti", 0.3001, 0.5684, 0.7469], ["O", 0.1847, 0.4658, 0.7543], ["O", 0.4888, 0.6274, 0.8967], ["Ti", 0.645, 0.183, 0.7577], ["Ti", 0.4097, 0.3114, 0.5442], ["O", 0.4498, 0.6849, 0.8229], ["O", 0.881, 0.6556, 0.7457], ["O", 0.523, 0.8878, 0.8252], ["O", 0.0826, 0.1898, 0.9614], ["Ti", 0.7453, 0.2546, 0.6087], ["O", 0.9146, 0.8092, 0.5657], ["O", 0.0268, 0.0311, 0.5165], ["Ti", 0.4573, 0.284, 0.9065], ["O", 0.197, 0.5404, 0.9496], ["O", 0.324, 0.5151, 0.6898], ["O", 0.4117, 0.6517, 0.5473], ["Ti", 0.055, 0.3057, 0.8575], ["O", 0.0224, 0.6115, 0.6792], ["Ti", 0.2028, 0.7276, 0.8415], ["Ti", 0.1529, 0.1371, 0.5312], ["Ti", 0.2603, 0.6817, 0.5651], ["O", 0.1981, 0.9764, 0.9573], ["Ti", 0.5159, 0.7512, 0.7726], ["Ti", 0.2055, 0.4433, 0.8091], ["Ti", 0.4141, 0.5425, 0.8533], ["Ti", 0.8405, 0.1864, 0.8378], ["O", 0.3286, 0.2242, 0.8888], ["O", 0.782, 0.4409, 0.8666], ["O", 0.7358, 0.1625, 0.4988], ["O", 0.1693, 0.9138, 0.6368], ["O", 0.3642, 0.4881, 0.7957], ["O", 0.7487, 0.982, 0.5582], ["Ti", 0.6485, 0.9409, 0.6042], ["O", 0.5196, 0.1041, 0.7645], ["Ti", 0.9082, 0.4331, 0.546]]}, "structure_after_r2scan": {"lattice_angstrom": [[11.814, 0.0, 0.0], [0.0, 11.814, 0.0], [0.0, 0.0, 31.853]], "sites_fractional": [["Ga", 0.9947, 0.9848, 0.461], ["Ga", 0.2633, 0.275, 0.4558], ["Ga", 0.0016, 0.4492, 0.4647], ["Ga", 0.2646, 0.7691, 0.4681], ["Ga", 0.4803, 0.961, 0.4597], ["Ga", 0.7729, 0.273, 0.461], ["Ga", 0.4831, 0.4551, 0.4616], ["Ga", 0.7716, 0.7823, 0.4675], ["As", 0.1324, 0.3794, 0.4114], ["Sb", 0.3807, 0.1213, 0.4167], ["As", 0.1308, 0.8724, 0.4195], ["Sb", 0.3799, 0.6234, 0.422], ["As", 0.6283, 0.3694, 0.4165], ["Sb", 0.8849, 0.1292, 0.4152], ["As", 0.6302, 0.8701, 0.4178], ["Sb", 0.8853, 0.6217, 0.4265], ["Ga", 0.0142, 0.2504, 0.3684], ["Ga", 0.24, 0.0018, 0.3715], ["Ga", 0.0089, 0.7453, 0.3736], ["Ga", 0.2474, 0.5127, 0.37], ["Ga", 0.5129, 0.2463, 0.3703], ["Ga", 0.7417, 0.0041, 0.3716], ["Ga", 0.5105, 0.7457, 0.3718], ["Ga", 0.7454, 0.5067, 0.3739], ["As", 0.125, 0.125, 0.3245], ["Sb", 0.375, 0.375, 0.3245], ["As", 0.125, 0.625, 0.3245], ["Sb", 0.375, 0.875, 0.3245], ["As", 0.625, 0.125, 0.3245], ["Sb", 0.875, 0.375, 0.3245], ["As", 0.625, 0.625, 0.3245], ["Sb", 0.875, 0.875, 0.3245], ["Ga", 0.0087, 0.0, 0.2782], ["Ga", 0.2413, 0.25, 0.2782], ["Ga", 0.0087, 0.5, 0.2782], ["Ga", 0.2413, 0.75, 0.2782], ["Ga", 0.5087, 0.0, 0.2782], ["Ga", 0.7413, 0.25, 0.2782], ["Ga", 0.5087, 0.5, 0.2782], ["Ga", 0.7413, 0.75, 0.2782], ["As", 0.125, 0.375, 0.2318], ["Sb", 0.375, 0.125, 0.2318], ["As", 0.125, 0.875, 0.2318], ["Sb", 0.375, 0.625, 0.2318], ["As", 0.625, 0.375, 0.2318], ["Sb", 0.875, 0.125, 0.2318], ["As", 0.625, 0.875, 0.2318], ["Sb", 0.875, 0.625, 0.2318], ["Ga", 0.0087, 0.25, 0.1854], ["Ga", 0.2413, 0.0, 0.1854], ["Ga", 0.0087, 0.75, 0.1854], ["Ga", 0.2413, 0.5, 0.1854], ["Ga", 0.5087, 0.25, 0.1854], ["Ga", 0.7413, 0.0, 0.1854], ["Ga", 0.5087, 0.75, 0.1854], ["Ga", 0.7413, 0.5, 0.1854], ["As", 0.125, 0.125, 0.1391], ["Sb", 0.375, 0.375, 0.1391], ["As", 0.125, 0.625, 0.1391], ["Sb", 0.375, 0.875, 0.1391], ["As", 0.625, 0.125, 0.1391], ["Sb", 0.875, 0.375, 0.1391], ["As", 0.625, 0.625, 0.1391], ["Sb", 0.875, 0.875, 0.1391], ["Ga", 0.0047, 0.0069, 0.0925], ["Ga", 0.2353, 0.2513, 0.092], ["Ga", 0.0091, 0.5068, 0.0898], ["Ga", 0.2385, 0.7421, 0.0921], ["Ga", 0.5042, 0.0097, 0.094], ["Ga", 0.7401, 0.2471, 0.0926], ["Ga", 0.5076, 0.5052, 0.0921], ["Ga", 0.7382, 0.7482, 0.0923], ["As", 0.1313, 0.3818, 0.0437], ["Sb", 0.3672, 0.1254, 0.0452], ["As", 0.1093, 0.8656, 0.0494], ["Sb", 0.3705, 0.6191, 0.0423], ["As", 0.6218, 0.3732, 0.0474], ["Sb", 0.8729, 0.1307, 0.0428], ["As", 0.6155, 0.8801, 0.0501], ["Sb", 0.8691, 0.6302, 0.0416], ["Ga", 0.9952, 0.2791, 0.999], ["Ga", 0.2578, 0.9561, 0.0102], ["Ga", 0.9637, 0.7934, 0.9963], ["Ga", 0.2748, 0.4675, 0.9905], ["Ga", 0.4773, 0.2807, 0.0023], ["Ga", 0.7472, 0.9785, 0.004], ["Ga", 0.481, 0.7797, 0.0039], ["Ga", 0.7607, 0.4693, 0.0012], ["O", 0.6656, 0.9771, 0.6593], ["O", 0.6625, 0.6979, 0.7877], ["O", 0.9684, 0.0013, 0.5944], ["O", 0.9581, 0.5319, 0.9117], ["O", 0.9133, 0.0922, 0.8058], ["Ti", 0.3453, 0.2402, 0.6405], ["O", 0.6421, 0.1426, 0.5919], ["O", 0.7782, 0.0902, 0.8816], ["O", 0.7158, 0.744, 0.5193], ["O", 0.7108, 0.2191, 0.808], ["O", 0.6653, 0.362, 0.641], ["O", 0.2904, 0.8345, 0.5703], ["O", 0.2561, 0.5529, 0.863], ["O", 0.1698, 0.8625, 0.8132], ["O", 0.0546, 0.475, 0.8338], ["O", 0.2681, 0.0518, 0.5431], ["Ti", 0.1401, 0.3908, 0.5713], ["O", 0.0813, 0.6856, 0.8719], ["O", 0.8462, 0.5675, 0.5409], ["O", 0.5018, 0.5531, 0.6542], ["O", 0.8491, 0.6339, 0.6194], ["O", 0.3666, 0.3659, 0.4858], ["Ti", 0.1106, 0.0862, 0.9255], ["O", 0.7004, 0.0213, 0.9498], ["Ti", 0.3185, 0.9124, 0.9204], ["O", 0.5133, 0.7637, 0.6603], ["O", 0.7911, 0.6804, 0.9296], ["O", 0.0991, 0.1596, 0.8689], ["O", 0.3997, 0.2077, 0.5904], ["Ti", 0.8341, 0.3885, 0.9191], ["O", 0.4666, 0.9145, 0.9076], ["O", 0.5532, 0.2, 0.8785], ["O", 0.1524, 0.1828, 0.4795], ["O", 0.2235, 0.5152, 0.5792], ["O", 0.9976, 0.4485, 0.5972], ["Ti", 0.6167, 0.1255, 0.5326], ["Ti", 0.5174, 0.5587, 0.5568], ["O", 0.0612, 0.2177, 0.5778], ["O", 0.6103, 0.313, 0.7246], ["O", 0.0915, 0.705, 0.5976], ["O", 0.2497, 0.0272, 0.8886], ["O", 0.518, 0.0177, 0.5118], ["Ti", 0.2529, 0.1534, 0.8509], ["Ti", 0.7596, 0.7669, 0.8363], ["Ti", 0.0364, 0.8518, 0.6124], ["O", 0.6446, 0.7527, 0.875], ["O", 0.8723, 0.8984, 0.4848], ["Ti", 0.9529, 0.7419, 0.7075], ["O", 0.529, 0.2079, 0.9546], ["O", 0.583, 0.8778, 0.7424], ["O", 0.1953, 0.6975, 0.5123], ["O", 0.4615, 0.6495, 0.7383], ["O", 0.7754, 0.4845, 0.7815], ["O", 0.7212, 0.7466, 0.6906], ["O", 0.2376, 0.352, 0.6279], ["O", 0.856, 0.1956, 0.6359], ["O", 0.8736, 0.373, 0.4867], ["O", 0.8868, 0.3842, 0.9777], ["O", 0.3637, 0.8654, 0.9796], ["Ti", 0.6992, 0.8953, 0.7057], ["Ti", 0.3911, 0.6776, 0.6769], ["O", 0.3191, 0.6439, 0.6272], ["O", 0.8572, 0.8926, 0.7267], ["Ti", 0.1884, 0.0238, 0.6767], ["O", 0.2746, 0.7223, 0.7134], ["O", 0.3134, 0.11, 0.668], ["O", 0.196, 0.9648, 0.7283], ["O", 0.4356, 0.4366, 0.5807], ["O", 0.8535, 0.8438, 0.8811], ["Ti", 0.208, 0.8284, 0.7566], ["Ti", 0.3774, 0.9404, 0.5473], ["O", 0.3754, 0.8633, 0.7656], ["Ti", 0.9902, 0.1387, 0.6204], ["O", 0.4682, 0.4213, 0.8755], ["O", 0.5606, 0.5026, 0.5084], ["O", 0.3321, 0.0734, 0.8121], ["O", 0.0549, 0.4308, 0.5213], ["O", 0.5284, 0.2513, 0.5249], ["O", 0.8551, 0.894, 0.9752], ["O", 0.6395, 0.6062, 0.5904], ["O", 0.6937, 0.4949, 0.9487], ["Ti", 0.9915, 0.5966, 0.6241], ["O", 0.7321, 0.0675, 0.7398], ["Ti", 0.8385, 0.9916, 0.7709], ["Ti", 0.6306, 0.6699, 0.6494], ["Ti", 0.927, 0.692, 0.9046], ["O", 0.8593, 0.6496, 0.8402], ["O", 0.1967, 0.3001, 0.8226], ["Ti", 0.6535, 0.1542, 0.919], ["O", 0.7704, 0.8997, 0.8064], ["O", 0.125, 0.3793, 0.9017], ["O", 0.6895, 0.7976, 0.6079], ["Ti", 0.8364, 0.9653, 0.9163], ["Ti", 0.3377, 0.484, 0.6336], ["O", 0.0144, 0.7466, 0.9456], ["O", 0.4366, 0.3495, 0.6623], ["O", 0.9773, 0.0156, 0.9202], ["O", 0.3706, 0.8739, 0.4899], ["Ti", 0.6427, 0.636, 0.9276], ["O", 0.3862, 0.3722, 0.9678], ["Ti", 0.8727, 0.4833, 0.8253], ["O", 0.4945, 0.9445, 0.5877], ["O", 0.9222, 0.3219, 0.8188], ["O", 0.9542, 0.8254, 0.6555], ["O", 0.5849, 0.7141, 0.9684], ["Ti", 0.7346, 0.6021, 0.7477], ["O", 0.0648, 0.786, 0.7387], ["O", 0.0727, 0.1244, 0.6673], ["Ti", 0.4427, 0.9893, 0.7892], ["O", 0.3071, 0.7913, 0.8838], ["O", 0.2375, 0.2888, 0.5436], ["O", 0.9191, 0.2793, 0.8926], ["Ti", 0.119, 0.5331, 0.9036], ["Ti", 0.7711, 0.6956, 0.5684], ["O", 0.7308, 0.2772, 0.9308], ["O", 0.2244, 0.6714, 0.7891], ["Ti", 0.5802, 0.4137, 0.6818], ["Ti", 0.8842, 0.9461, 0.5428], ["Ti", 0.4878, 0.7917, 0.871], ["O", 0.7921, 0.3313, 0.5659], ["O", 0.671, 0.5423, 0.6978], ["Ti", 0.2963, 0.5763, 0.7475], ["O", 0.1805, 0.4738, 0.7557], ["O", 0.4863, 0.6366, 0.8969], ["Ti", 0.6416, 0.1892, 0.7578], ["Ti", 0.4011, 0.3115, 0.5461], ["O", 0.4439, 0.6945, 0.8238], ["O", 0.8712, 0.6586, 0.7458], ["O", 0.5182, 0.8956, 0.8253], ["O", 0.083, 0.1964, 0.9614], ["Ti", 0.7351, 0.2557, 0.6094], ["O", 0.9059, 0.8109, 0.5661], ["O", 0.021, 0.0303, 0.5171], ["Ti", 0.4561, 0.292, 0.9077], ["O", 0.1933, 0.5477, 0.9515], ["O", 0.319, 0.5211, 0.6913], ["O", 0.402, 0.6503, 0.5472], ["Ti", 0.0522, 0.3132, 0.8587], ["O", 0.0132, 0.6143, 0.679], ["Ti", 0.1996, 0.7368, 0.8423], ["Ti", 0.1445, 0.1377, 0.5319], ["Ti", 0.2511, 0.6833, 0.5641], ["O", 0.1951, 0.9811, 0.9581], ["Ti", 0.5105, 0.7587, 0.7731], ["Ti", 0.2026, 0.4523, 0.8104], ["Ti", 0.4112, 0.5499, 0.8542], ["Ti", 0.8376, 0.1922, 0.8377], ["O", 0.3259, 0.2331, 0.8906], ["O", 0.7818, 0.4464, 0.8673], ["O", 0.7259, 0.1634, 0.498], ["O", 0.1615, 0.9205, 0.636], ["O", 0.3605, 0.4967, 0.7969], ["O", 0.7389, 0.9824, 0.5567], ["Ti", 0.6401, 0.9452, 0.6039], ["O", 0.5165, 0.1112, 0.7647], ["Ti", 0.898, 0.4313, 0.5458]]}, "definitions": "The barrier for holes is the channel's valence edge less the insulator's, and that for electrons is the insulator's conduction edge less the channel's. By our own rule, the glass's valence edge passes over one filled level for every 20 anions, which in oxides usually puts it 0.2 to 0.7 eV under the highest, and with nitrogen can put it further. Its conduction edge passes over up to as many empty levels that are spread over fewer than ten atoms.", "run_times": ["r²SCAN and HSE06 on the channel's crystal in our DFT code (8 atoms): 91 s on 16 vCPUs (AMD EPYC).", "melt, quench and vibrations of the glass with PET-MAD, 6 runs (105 atoms): 1,273 to 3,228 s each on 4 vCPUs (AMD EPYC, Intel Xeon).", "r²SCAN relaxation of the glass in our DFT code, 6 runs (105 atoms): 143 to 1,404 s each on 16 vCPUs (AMD EPYC, Intel Xeon).", "levels of the glass in our DFT code, once with HSE06 and twice with dielectric-dependent PBE0, 6 runs (105 atoms): 282 to 732 s each on 16 vCPUs (AMD EPYC).", "melt and quench of the insulator on the channel with PET-MAD, 10 runs (244 atoms): 607 to 1,477 s each on 16 vCPUs (AMD EPYC, Intel Xeon).", "r²SCAN relaxation of the stack in our DFT code, 10 runs (244 atoms): 222 to 754 s each on 16 vCPUs (AMD EPYC, Intel Xeon)."]}